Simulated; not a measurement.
{"material": "amorphous SiO₂/largely crystalline HfO₂ with an oxide layer of 50% Al and 50% Ta, at 10.9×10¹⁴ cations/cm²", "family": "thinner and thicker dipole layers between amorphous silica and largely crystalline hafnia", "design": {"dopant": "Ta", "codopant": "Al", "share": 50, "cations": 12}, "added_cations_1e14_per_cm2": {"Al": 5.44, "Ta": 5.44}, "method": "Learned potentials made this structure. NEP89 quenched the two films, and PET-MAD relaxed them, and then, with every mass set to 25 u, melted the middle of the stack at 5000 K, held it at 3200 K for 4.5 ps, cooled it to 1400 K in 9 ps and then to 100 K, and relaxed it. r²SCAN at 500 eV (PAW, Γ point, dipole correction) then relaxed it for up to 12 steps, towards 0.12 eV/Å. Atoms tagged 0 stayed where the potentials put them, and those tagged 2 moved as one body. The undoped stacks' and crystalline oxides' values were calculated beforehand in the DFT code, with the same PAW files. A threshold shift is the vacuum step of a blank, which is the same stack with a layer of HfO₂, less this stack's. The blank's layer has as many cations as this one. What HSE06 adds to the blank is taken from a blank with eight. No cell was tested for whether bonds still join the silica to the hafnia.", "check_against_measurements": "At this dose the method failed its check. With La, Al and Y, mean shifts from the blank were 0.37 V off, where predicting no shift gives 0.29, though the three came out in the measured order. From the stack with no layer, which wasn't the check's zero, they were 0.20 V off. The measured values were interpolated or scaled from other doses, and the other elements and quantities are unchecked at this one. Measured with Al alone, in other stacks: +40 mV for each 10¹⁴/cm² (Suarez-Segovia et al., IEEE Electron Device Letters), and +0.12 V for 0.56 nm of its oxide (Zheng et al., IEEE Transactions on Electron Devices, 2022). Measured with Ta alone, in other stacks: about +0.1 V from a cap of unknown dose (Sato et al., VLSI Symposium 2008).", "limits": "There is no silicon channel, gate metal or fixed charge, and the layer was put at the interface by hand. The potentials have no explicit long-range electrostatics. PET-MAD's energies favour large dipoles more than r²SCAN's do, so it probably exaggerates differences between layers. The slab's free faces can set its gap. The melt's height is fixed by an assumed volume for each oxide, which the added thickness mostly repeats.", "note": "This is one small glass. Its step scatters from glass to glass by 0.6 to 1.2 V, depending on the layer, so only the mean of many is a prediction. A state's shares are as the DFT code divides it among the atoms, and another division would give other shares.", "zero_of_the_shifts": "The blank only adds HfO₂ to HfO₂, which should shift nothing, yet its vacuum step lies 0.41 ± 0.05 V from that of the stack with no layer, for an unknown cause. So the zero of these shifts is unsure by about that much, and those from the blank were mostly more negative than the measured ones.", "threshold_shift_of_all_cells_V": {"mean": 0.024, "standard_error": 0.073, "cells": 128, "mean_from_the_stack_with_no_layer": 0.434}, "r2SCAN": {"vacuum_step_hafnia_less_silica_eV": -1.788, "slab_gap_eV": 3.69, "highest_filled_state_shares": {"Si": 0.0, "O": 0.95, "Hf": 0.05, "Ta": 0.0, "Al": 0.0}, "lowest_empty_state_shares": {"Si": 0.0, "O": 0.32, "Hf": 0.11, "Ta": 0.56, "Al": 0.0}, "threshold_shift_V": -0.034, "largest_force_left_eV_per_angstrom": 0.059, "dopants": {"Al": {"effective_coordination_number": 4.12, "oxygen_bond_angstrom": 1.787, "share_of_its_oxygens_on_Si": 0.5, "share_of_its_oxygens_on_Hf": 0.32}, "Ta": {"effective_coordination_number": 4.59, "oxygen_bond_angstrom": 1.929, "share_of_its_oxygens_on_Si": 0.04, "share_of_its_oxygens_on_Hf": 0.65}}, "Si_O_Si_bridges": 43, "oxygens_on_one_Si": 11, "O_O_bonds": 0}, "structure_from_the_learned_potentials": {"cell_angstrom": [10.5, 10.5, 30.0], "elements": "Si Si Si O O O O O Si O O O O O O O O O Si O Si O O O Si O O O O O Si O Si O O Si Si O Si Si Si O O O Si O O O Si O O Si O Si Si O O O O O O O O Si O O O Si Si O Si Si Hf O O Hf Hf O Hf O O O O O O Hf O Hf O Hf Hf O O Hf Hf O O O O Hf O O Hf O O O O Hf Hf Hf O Hf O O O O O Hf O O O O O Hf O Hf Hf O Hf O O O Hf O Hf O O O O O Hf O O O O Ta Ta Ta O Al Al Ta O O O O O O O Al O O O O O O O Al O Al Ta O O O Ta O O O O Al", "tags": "101000110010010110110100101010110101100011110110011011010001100101011000122122212221121222221212122211121121112211112121112121221111222221211121111111111111111111111111111111111111", "positions_angstrom": [[6.011, 7.845, 11.151], [5.356, 6.507, 5.658], [5.45, 1.736, 8.994], [4.18, 5.397, 5.497], [1.628, 4.806, 5.425], [1.114, 8.47, 7.592], [4.452, 2.627, 9.883], [5.96, 4.198, 11.148], [8.049, 5.33, 5.87], [6.78, 2.412, 8.323], [1.602, 4.212, 13.885], [6.089, 2.103, 5.806], [2.906, 4.525, 7.721], [3.66, 3.472, 12.241], [0.042, 10.028, 5.793], [0.457, 4.7, 11.578], [6.991, 6.557, 11.445], [6.75, 5.894, 5.065], [2.838, 5.619, 8.919], [6.714, 9.251, 11.609], [1.043, 8.726, 6.0], [5.554, 7.934, 9.58], [2.514, 9.02, 5.441], [9.442, 9.755, 8.126], [0.441, 1.909, 9.293], [4.476, 9.098, 7.344], [4.635, 7.72, 12.031], [7.927, 3.803, 6.378], [0.774, 8.958, 10.127], [8.487, 1.21, 6.575], [0.403, 4.721, 10.02], [9.978, 2.452, 12.849], [0.017, 8.71, 8.75], [3.622, 9.446, 13.922], [3.513, 2.834, 5.784], [3.119, 3.517, 13.759], [8.803, 2.408, 11.619], [0.571, 7.324, 5.339], [4.574, 1.642, 6.157], [4.758, 7.742, 8.178], [4.427, 3.872, 10.883], [9.546, 2.032, 10.203], [5.988, 0.536, 9.919], [2.822, 9.712, 11.644], [0.358, 5.767, 5.778], [1.032, 3.391, 9.325], [1.475, 0.935, 10.082], [5.62, 6.753, 7.241], [9.351, 6.058, 8.304], [1.395, 5.909, 9.556], [9.366, 4.932, 9.456], [4.083, 9.208, 5.763], [3.767, 5.139, 10.149], [3.333, 8.416, 12.706], [9.804, 0.37, 6.997], [9.56, 7.453, 9.05], [4.896, 7.964, 5.039], [0.142, 5.61, 7.399], [4.504, 1.344, 7.762], [7.653, 1.307, 11.861], [3.759, 5.218, 14.186], [0.369, 1.413, 7.702], [4.37, 0.25, 5.34], [7.0, 5.012, 12.06], [9.456, 5.36, 5.043], [2.234, 7.305, 13.004], [3.315, 7.041, 8.344], [1.321, 10.137, 11.045], [6.364, 0.348, 11.492], [8.207, 6.273, 7.19], [3.06, 4.377, 6.098], [7.349, 2.369, 6.787], [6.999, 4.721, 17.77], [9.902, 5.18, 24.905], [6.406, 7.987, 24.96], [4.508, 10.182, 20.878], [1.156, 9.138, 24.529], [9.904, 10.43, 24.906], [8.153, 3.888, 24.534], [8.303, 5.101, 16.372], [1.154, 7.668, 23.139], [1.153, 5.144, 22.947], [2.903, 5.181, 24.901], [4.194, 3.599, 18.857], [4.865, 9.662, 16.536], [2.904, 1.305, 23.431], [7.786, 8.494, 20.106], [8.156, 9.137, 24.534], [6.401, 2.738, 24.961], [6.403, 1.301, 23.436], [1.154, 3.888, 24.529], [8.152, 2.417, 23.147], [8.103, 3.592, 19.179], [2.905, 6.554, 23.431], [8.357, 10.184, 20.903], [4.662, 10.394, 22.948], [3.009, 6.334, 21.353], [2.905, 7.991, 24.956], [4.66, 5.145, 22.949], [4.654, 3.888, 24.531], [3.231, 5.833, 19.051], [2.774, 8.993, 21.363], [1.836, 6.142, 17.515], [8.155, 7.667, 23.145], [6.437, 6.255, 21.271], [2.731, 4.433, 16.777], [8.153, 5.141, 22.951], [9.948, 2.392, 19.471], [8.212, 4.978, 20.855], [3.075, 7.74, 19.743], [4.657, 7.669, 23.143], [9.902, 1.302, 23.433], [9.789, 6.312, 21.232], [5.494, 4.689, 16.287], [1.112, 3.744, 19.124], [2.851, 3.781, 21.024], [8.153, 10.392, 22.951], [2.784, 2.351, 19.577], [6.404, 5.178, 24.908], [9.931, 1.084, 21.283], [1.418, 10.132, 16.558], [1.207, 6.466, 15.539], [1.152, 10.394, 22.947], [1.245, 10.286, 20.874], [9.907, 7.99, 24.957], [9.642, 7.611, 19.24], [4.658, 9.138, 24.531], [1.152, 2.417, 23.14], [1.175, 5.077, 20.766], [5.031, 8.364, 20.017], [6.426, 0.634, 21.259], [2.894, 9.886, 19.165], [6.406, 6.552, 23.435], [4.655, 2.419, 23.141], [9.903, 6.553, 23.432], [6.405, 10.428, 24.91], [2.906, 10.431, 24.899], [6.201, 2.732, 17.735], [2.902, 2.74, 24.955], [2.81, 7.944, 17.589], [4.53, 4.977, 20.546], [10.178, 9.091, 20.647], [9.904, 2.74, 24.958], [9.932, 3.822, 20.985], [2.941, 1.103, 21.291], [3.075, 9.997, 17.248], [6.459, 2.118, 19.559], [6.549, 8.674, 16.229], [9.712, 5.426, 14.057], [0.535, 1.1, 13.504], [6.527, 7.277, 19.609], [9.712, 0.048, 16.628], [3.311, 1.552, 17.413], [1.092, 6.89, 19.544], [5.773, 7.325, 15.156], [9.817, 9.104, 17.93], [8.146, 6.155, 19.162], [3.959, 2.791, 14.964], [8.469, 7.784, 15.527], [2.143, 5.999, 14.131], [6.582, 5.06, 13.591], [1.097, 1.187, 19.407], [9.756, 1.647, 17.529], [6.181, 3.511, 20.809], [7.839, 10.176, 16.299], [8.092, 1.084, 19.453], [5.735, 5.717, 18.981], [10.434, 4.198, 13.095], [0.379, 10.4, 12.284], [3.568, 0.466, 13.041], [4.161, 3.283, 16.848], [5.133, 0.81, 12.417], [4.787, 1.177, 19.508], [2.284, 1.644, 13.445], [9.541, 6.325, 15.698], [6.669, 7.875, 17.82], [8.321, 3.981, 11.883], [10.292, 6.383, 17.547], [10.188, 0.593, 14.905], [5.44, 5.645, 14.745]]}, "structure_after_r2SCAN": {"cell_angstrom": [10.5, 10.5, 30.0], "elements": "Si Si Si O O O O O Si O O O O O O O O O Si O Si O O O Si O O O O O Si O Si O O Si Si O Si Si Si O O O Si O O O Si O O Si O Si Si O O O O O O O O Si O O O Si Si O Si Si Hf O O Hf Hf O Hf O O O O O O Hf O Hf O Hf Hf O O Hf Hf O O O O Hf O O Hf O O O O Hf Hf Hf O Hf O O O O O Hf O O O O O Hf O Hf Hf O Hf O O O Hf O Hf O O O O O Hf O O O O Ta Ta Ta O Al Al Ta O O O O O O O Al O O O O O O O Al O Al Ta O O O Ta O O O O Al", "tags": "101000110010010110110100101010110101100011110110011011010001100101011000122122212221121222221212122211121121112211112121112121221111222221211121111111111111111111111111111111111111", "positions_angstrom": [[6.025, 7.814, 11.15], [5.356, 6.507, 5.658], [5.456, 1.724, 8.989], [4.18, 5.397, 5.497], [1.628, 4.806, 5.425], [1.114, 8.47, 7.592], [4.461, 2.612, 9.877], [5.959, 4.169, 11.16], [8.049, 5.33, 5.87], [6.78, 2.412, 8.323], [1.624, 4.107, 13.879], [6.089, 2.103, 5.806], [2.906, 4.525, 7.721], [3.662, 3.41, 12.225], [0.042, 10.028, 5.793], [0.478, 4.665, 11.574], [6.998, 6.522, 11.448], [6.75, 5.894, 5.065], [2.848, 5.614, 8.92], [6.757, 9.216, 11.575], [1.043, 8.726, 6.0], [5.542, 7.909, 9.59], [2.514, 9.02, 5.441], [9.442, 9.755, 8.126], [0.463, 1.895, 9.291], [4.476, 9.098, 7.344], [4.669, 7.712, 12.063], [7.927, 3.803, 6.378], [0.785, 8.95, 10.122], [8.487, 1.21, 6.575], [0.413, 4.713, 10.014], [9.989, 2.399, 12.842], [0.017, 8.71, 8.75], [3.619, 9.42, 13.946], [3.513, 2.834, 5.784], [3.121, 3.363, 13.746], [8.816, 2.372, 11.607], [0.571, 7.324, 5.339], [4.574, 1.642, 6.157], [4.758, 7.742, 8.178], [4.427, 3.85, 10.879], [9.566, 1.999, 10.198], [5.995, 0.517, 9.906], [2.843, 9.67, 11.658], [0.358, 5.767, 5.778], [1.042, 3.381, 9.324], [1.499, 0.924, 10.09], [5.62, 6.753, 7.241], [9.351, 6.058, 8.304], [1.405, 5.902, 9.562], [9.376, 4.93, 9.457], [4.083, 9.208, 5.763], [3.777, 5.127, 10.153], [3.353, 8.373, 12.736], [9.804, 0.37, 6.997], [9.561, 7.452, 9.052], [4.896, 7.964, 5.039], [0.142, 5.61, 7.399], [4.504, 1.344, 7.762], [7.677, 1.262, 11.847], [3.792, 5.089, 14.211], [0.369, 1.413, 7.702], [4.37, 0.25, 5.34], [7.014, 4.973, 12.056], [9.456, 5.36, 5.043], [2.288, 7.234, 13.052], [3.315, 7.041, 8.344], [1.352, 10.114, 11.04], [6.387, 0.308, 11.47], [8.207, 6.273, 7.19], [3.06, 4.377, 6.098], [7.349, 2.369, 6.787], [7.068, 4.559, 17.762], [9.978, 4.995, 24.908], [6.481, 7.802, 24.963], [4.582, 10.004, 20.878], [1.232, 8.953, 24.532], [9.98, 10.245, 24.909], [8.229, 3.703, 24.537], [8.38, 4.947, 16.371], [1.23, 7.483, 23.142], [1.228, 4.959, 22.95], [2.979, 4.996, 24.904], [4.295, 3.414, 18.864], [4.926, 9.517, 16.579], [2.98, 1.12, 23.434], [7.856, 8.325, 20.13], [8.232, 8.952, 24.537], [6.477, 2.553, 24.964], [6.479, 1.116, 23.439], [1.229, 3.703, 24.532], [8.227, 2.232, 23.15], [8.157, 3.432, 19.188], [2.981, 6.37, 23.434], [8.424, 10.023, 20.903], [4.738, 10.209, 22.951], [3.084, 6.164, 21.349], [2.981, 7.806, 24.959], [4.735, 4.96, 22.952], [4.73, 3.703, 24.534], [3.3, 5.661, 19.05], [2.842, 8.822, 21.366], [1.895, 5.955, 17.526], [8.23, 7.482, 23.148], [6.518, 6.088, 21.272], [2.79, 4.233, 16.806], [8.229, 4.956, 22.954], [10.018, 2.233, 19.481], [8.283, 4.824, 20.852], [3.132, 7.576, 19.744], [4.732, 7.484, 23.146], [9.978, 1.117, 23.436], [9.856, 6.147, 21.239], [5.546, 4.537, 16.293], [1.179, 3.601, 19.119], [2.922, 3.608, 21.02], [8.229, 10.207, 22.954], [2.866, 2.182, 19.57], [6.479, 4.993, 24.911], [9.999, 0.915, 21.289], [1.449, 9.969, 16.574], [1.279, 6.304, 15.557], [1.228, 10.209, 22.95], [1.317, 10.121, 20.876], [9.983, 7.805, 24.96], [9.707, 7.46, 19.243], [4.734, 8.953, 24.534], [1.228, 2.232, 23.143], [1.254, 4.907, 20.761], [5.094, 8.185, 20.025], [6.495, 0.463, 21.267], [2.938, 9.718, 19.169], [6.481, 6.367, 23.438], [4.73, 2.234, 23.144], [9.979, 6.368, 23.436], [6.48, 10.243, 24.913], [2.981, 10.246, 24.902], [6.271, 2.564, 17.712], [2.978, 2.556, 24.958], [2.856, 7.774, 17.588], [4.602, 4.804, 20.532], [10.256, 8.932, 20.64], [9.98, 2.555, 24.961], [10.001, 3.658, 20.987], [3.023, 0.931, 21.287], [3.116, 9.818, 17.252], [6.514, 1.959, 19.548], [6.605, 8.531, 16.257], [9.754, 5.352, 14.046], [0.548, 1.059, 13.505], [6.594, 7.117, 19.621], [9.767, -0.085, 16.63], [3.361, 1.382, 17.404], [1.158, 6.713, 19.549], [5.793, 7.188, 15.204], [9.86, 8.983, 17.954], [8.224, 5.993, 19.154], [4.012, 2.651, 14.937], [8.515, 7.649, 15.555], [2.197, 5.878, 14.126], [6.616, 4.998, 13.593], [1.165, 1.04, 19.42], [9.806, 1.505, 17.538], [6.241, 3.33, 20.821], [7.89, 10.044, 16.307], [8.15, 0.926, 19.463], [5.819, 5.546, 18.986], [10.468, 4.133, 13.078], [0.422, 10.363, 12.291], [3.599, 0.418, 13.03], [4.229, 3.101, 16.828], [5.165, 0.746, 12.418], [4.86, 0.978, 19.489], [2.311, 1.613, 13.434], [9.597, 6.198, 15.709], [6.736, 7.734, 17.848], [8.331, 3.938, 11.86], [10.354, 6.253, 17.551], [10.253, 0.523, 14.923], [5.466, 5.514, 14.766]]}, "run_times": ["melt and quench of 2 cells with the learned potential PET-MAD, 64 runs (180 atoms): 3,320 to 6,117 s each on 4 vCPUs (AMD EPYC, Intel Xeon).", "r²SCAN relaxation, 128 runs (180 atoms): 128 to 906 s each on 16 vCPUs (AMD EPYC, Intel Xeon).", "HSE06 single point, 4 runs (180 atoms): 454 to 671 s each on 16 vCPUs (AMD EPYC)."]}